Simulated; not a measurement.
{"formula": "CaGeF", "space_group": "R-3m", "property": "spin–orbit splittings at the band edges", "method": {"name": "r²SCAN with spin–orbit coupling", "program": "dft", "known_error": "In our tests on 11 semiconductors with no atom heavier than tellurium, r²SCAN's split-off energies were typically 5% under the measured ones (in Carrier and Wei, arXiv:cond-mat/0403409), while its gaps are usually too narrow, and its spin splittings have had only one test against measurement (Sakano et al., arXiv:1205.3005)."}, "notes": ["The bands, and so the gap, were made self-consistent with spin–orbit coupling, with no atom moved.", "The crystal has an inversion, which with time reversal keeps every level twofold, so no band's spins are split.", "Coordinates of k are in the reciprocal axes of the conventional cell.", "The remaining notes are on the crystal's structure and ground state.", "The gap in r²SCAN is typically 20 to 30% too narrow, by our tests."], "structure": {"cell": {"a": 3.923, "c": 24.754}, "sites": [["Ca", "6c", 0, 0, 0.1038], ["Ge", "6c", 0, 0, 0.3546], ["F", "6c", 0, 0, 0.1978]], "relaxed_in": "r²SCAN", "starting_structure": "a calculated one from the Alexandria database"}, "values": {"r²SCAN_gap_without_the_coupling_eV": 1.53, "r²SCAN_gap_with_the_coupling_eV": 1.49, "valence_top_at": "zone-boundary point k = (0, 0, 1.5)", "conduction_bottom_at": "zone-boundary point k = (0, 0.5, 1)", "valence_split_off_energy_eV": 0.22, "valence_spin_splitting_meV": 0, "valence_spin_splitting_coefficient_α_eV_Å": 0, "conduction_spin_splitting_meV": 0, "conduction_spin_splitting_coefficient_α_eV_Å": 0}, "ground_state": {"method": "r²SCAN", "program": "dft", "energy_above_hull_meV_per_atom": 55, "magnetic_order": "none"}, "notes_on_the_results": {"notes": ["Without the coupling, the valence edge at the zone-boundary point k = (0, 0, 1.5) has three levels within 76 meV. With it, the second pair of levels there lies 25 meV lower than the first, and the third 236 meV lower. That fits one threefold level which the crystal field has split, with a split-off energy of 216 meV, though the levels' orbitals weren't examined.", "Without the coupling, the conduction edge isn't a threefold level that lies clear of the other bands, so it gets no split-off energy."]}, "run_times": {"this_property": ["r²SCAN+SOC single point with band energies (6 atoms, 100 k-points, with a search for the band edges over many further k-points): 8 s on 16 vCPUs (AMD EPYC)."]}}